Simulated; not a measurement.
{"property": "core-level binding energies and their shifts (XPS)", "surface": "bare β-Si₃N₄(0001)", "species": "CO2 (carbon dioxide), adsorbed whole. Its C is bonded to 1 N of the surface; 2 of its O are each bonded to 1 Si of the surface.", "structure_from": "r²SCAN+rVV10 in our DFT code relaxed it, after a search with a learned potential. It's the lowest structure found in which the adsorbate stays whole, and its reactions, which may lead lower, weren't searched for. In that functional it lies at -3.67 eV from the clean slab and the free adsorbate.", "series": ["Core levels after adsorption of oxidants on bare β-Si₃N₄(0001), changing the oxidant", "Core levels after adsorption of CO2 on β-Si₃N₄(0001), changing how the surface is ended"], "slab": "The slab was cut from the bulk crystal, with five atomic planes. Its lowest layers are held at the bulk's places, and their cut bonds are capped with H. Its top was annealed with the learned potential PET-MAD-S 1.6, and r²SCAN+rVV10 then chose among several forms. Here its cell has 45 Si, 60 N, 18 H, 2 O and C in all, on 1.50 nm², which makes 0.67 of the added species per nm². This is the cleaved face, whose threefold Si and twofold N atoms have states in the gap. The crystal's own narrow channels run straight through the slab, to its held back. The clean face is metastable, as a rearranged form of a slab of 123 atoms lies about 1.5 eV lower in r²SCAN+rVV10.", "definition": "A binding energy is the energy that takes one electron out of that atom's core shell, with the other electrons relaxed and the nuclei held, as in the main line of an X-ray photoelectron spectrum (XPS). It counts from the clean face's vacuum level, with the substrate's own lines held where they are on the clean face, as spectra are aligned in practice. A measured spectrum counts from the sample's Fermi level, and so lies several eV lower, so it's the distances between the lines here, the substrate's included, that compare with one. A shift is this line less the other, so that a positive one is a higher binding energy. Its initial-state part is the change in the depth of the shell's Kohn–Sham level without a hole, and its final-state part is the rest, which is negative where the hole is better screened. Satellites, multiplets and vibrations are left out.", "method": "Plane-wave PAW DFT in VASP 6.6.1, in r²SCAN, HSE06 and PBEsol, all on that one structure, with a cutoff of 450 eV, real-space projectors, Gaussian smearing of 0.05 eV, the Γ point, and the Coulomb kernel cut off across the vacuum. The PAW files are Si_GW, N_GW, H, O and C. Each energy is the difference of two self-consistent total energies, with and without the hole (ΔSCF). The hole is spherical and has no spin, and the rest of the core is frozen. The runs have no spin. The electron leaves the slab. Our own classical correction turns the thin slab, with a hole in every cell, into a thick solid with one hole. It treats the hole as a charge in a layered dielectric (after Komsa and Pasquarello, Phys. Rev. Lett. 110, 095505, 2013), whose permittivity is the slab's own answer to a field in r²SCAN. With a hole the bands' fillings are held, with few or no empty bands, so VASP's warnings of too few bands and of their order are expected. The energy is minimised until a step gains under 3 meV, or for at most 16 steps (twice, if those still gain over 30), in PBEsol from the ground state's orbitals, and then in each other functional from the last one's. That aims at the state which grows out of the ground state, though where the hole pulls an empty level down, electrons can drift into it. Charges are Bader's, from critic2, and count the hole's own. They're only a rough guide to a shift, since a hole makes its atom's basin swell, and the border between two atoms of one element moves easily. So a species' gain of Bader electrons overstates what the hole draws from the slab, most of all where its atom is bonded to the surface. A bond here is a distance within about 0.4 Å of the sum of two covalent radii.", "scale": "The calculation gives only differences, so each functional is made to match one measured line of each element, which no shift depends on: O 1s at 539.9 eV in H2O gas (as given by Ozaki et al., 2016); C 1s at 290.84 eV in CH4 gas (as given by Wang and Chong, 2025); Si 2p3/2 at 107.1 eV in SiH4 gas (our estimate from the 107.3 eV that Ozaki et al., 2016 give for Si 2p, which we take for the doublet's centre); N 1s at 405.52 eV in NH3 gas (as given by Jana and Herbert, 2023).", "known_errors": "Our lab check was on OH, water and small molecules on oxides, half of them on TiO₂. r²SCAN missed 14 measured shifts between two lines of one element in one sample by 0.30 eV on average, or 11% of their mean size (HSE06 by 0.31 eV and PBEsol by 0.29 eV), and by 1.1 at most, and had the right sign in 14 of the 14 of 0.2 eV or more. It missed 4 distances between lines of unlike elements by 0.34 eV on average, or 0.16% (HSE06 by 0.26 eV and PBEsol by 0.53 eV), and by 0.5 at most. That met our own marks. It had no case like this one, with such a species on this sort of substrate, so these values' errors may be larger. On the molecules by which we chose the PAW files, r²SCAN's shifts differed on average from those of all-electron PySCF, whose whole core relaxes, by 0.03 eV for O (2%; 8 molecules; 0.05 eV in the final-state part alone), 0.05 eV for C (1%; 10 molecules; 0.03 eV in the final-state part alone), 0.18 eV for Si (7%; 6 molecules; 0.11 eV in the final-state part alone) and 0.04 eV for N (1%; 8 molecules; 0.02 eV in the final-state part alone). In tests on a few insulators and semiconductors, a line moved by 0.03 eV on average and 0.16 at most with the holes twice as far apart, at the same coverage (21 holes, in PBEsol); by 0.03 eV on average and 0.10 at most with a thicker slab (9 holes, in PBEsol); by 0.01 eV on average and 0.08 at most with a finer k-mesh (15 holes, in PBEsol); by 0.03 eV on average and 0.13 at most with a cutoff of 600 eV and exact projectors (9 holes, in r²SCAN). Between our thin slabs of one compound, the distance of the substrate's own lines from each other varies by up to about 0.4 eV (0.7 in SrTiO₃). No shift of a surface species from a free molecule was checked against measurements, and such a one also has the error of the face's vacuum level. The lines are for this coverage, and include the field of the species in the other cells. In three PBEsol tests outside metals, a quarter of the coverage moved a line by 0.14 to 0.37 eV, or 14 to 27% of the species' change to the vacuum level. A line also depends on its structure: bonds 0.02 Å shorter moved one molecule's Hf 4f by 0.22 eV.", "substrate": {"about": "Its own lines are of a hole on one atom near the clean slab's middle, which is only 3 Å under its outermost atoms, moved by their initial-state shifts to the mean of that element's atoms there.", "binding_energy_eV": {"Si 2p3/2": {"r²SCAN": 106.81, "HSE06": 106.81, "PBEsol": 106.73}, "N 1s": {"r²SCAN": 402.64, "HSE06": 402.66, "PBEsol": 402.81}}, "standard_deviation_of_those_atoms'_levels_in_r²SCAN_eV": {"Si": 0.15, "N": 0.25}, "electronic_permittivity_in_the_slab's_middle_in_r²SCAN": 4.3, "change_of_the_vacuum_level_from_the_clean_face's_in_r²SCAN_eV": 0.01}, "lines": [{"line": "O 1s", "atom": "O1", "which_is": "O in CO2, bonded to C, and to Si of the surface", "atoms_like_it_with_itself": 2, "bond_lengths_ang": {"C": [1.34], "surface Si": [1.77]}, "height_over_the_clean_face's_outermost_heavy_atom_ang": 1.1, "binding_energy_eV": {"r²SCAN": 539.03, "HSE06": 539.07, "PBEsol": 539.03}, "shifts": [{"from": "free CO2's O bonded to C", "eV": {"r²SCAN": -2.41, "HSE06": -2.35, "PBEsol": -2.4}, "initial-state_part_in_r²SCAN_eV": 0.27, "final-state_part_in_r²SCAN_eV": -2.68}], "in_r²SCAN": {"bader_charge_without_and_with_the_hole_e": [-1.28, -0.74], "species'_gain_of_bader_electrons_with_the_hole": 0.43, "range_of_the_like_atoms'_initial-state_shifts_from_this_one_eV": [0.0, 0.08], "correction_for_the_hole's_images_already_included_eV": 1.94}}, {"line": "C 1s", "atom": "C2", "which_is": "C in CO2, bonded to 2 O, and to N of the surface", "atoms_like_it_with_itself": 1, "bond_lengths_ang": {"O": [1.28, 1.34], "surface N": [1.33]}, "height_over_the_clean_face's_outermost_heavy_atom_ang": 0.6, "doubt": "Its energy was slow to settle, probably as electrons drifted into a level that the hole pulls down. So every functional's value may include some or all of that transfer, and a measured line may be split, or lie higher. ", "binding_energy_eV": {"r²SCAN": 295.53, "HSE06": 295.96, "PBEsol": 295.39}, "shifts": [{"from": "free CO2's C bonded to 2 O", "eV": {"r²SCAN": -2.1, "HSE06": -1.96, "PBEsol": -1.99}, "initial-state_part_in_r²SCAN_eV": 1.6, "final-state_part_in_r²SCAN_eV": -3.7}], "in_r²SCAN": {"bader_charge_without_and_with_the_hole_e": [2.09, 0.65], "species'_gain_of_bader_electrons_with_the_hole": 1.26, "correction_for_the_hole's_images_already_included_eV": 1.84}}, {"line": "Si 2p3/2", "atom": "Si3", "which_is": "surface Si bonded to 3 N, and to O of the species", "atoms_like_it_with_itself": 1, "bond_lengths_ang": {"N": [1.61, 1.75, 1.81], "species O": [1.78]}, "height_over_the_clean_face's_outermost_heavy_atom_ang": -0.3, "binding_energy_eV": {"r²SCAN": 107.32, "HSE06": 107.36, "PBEsol": 107.21}, "shifts": [{"from": "the substrate's own line", "eV": {"r²SCAN": 0.51, "HSE06": 0.55, "PBEsol": 0.49}, "initial-state_part_in_r²SCAN_eV": 0.39, "final-state_part_in_r²SCAN_eV": 0.12}], "in_r²SCAN": {"bader_charge_without_and_with_the_hole_e": [3.07, 3.01], "correction_for_the_hole's_images_already_included_eV": 1.81}}, {"line": "Si 2p3/2", "atom": "Si4", "which_is": "surface Si bonded to 3 N, and to O of the species", "atoms_like_it_with_itself": 1, "bond_lengths_ang": {"N": [1.7, 1.74, 1.76], "species O": [1.77]}, "height_over_the_clean_face's_outermost_heavy_atom_ang": -0.3, "binding_energy_eV": {"r²SCAN": 108.64, "HSE06": 108.73, "PBEsol": 108.44}, "shifts": [{"from": "the substrate's own line", "eV": {"r²SCAN": 1.83, "HSE06": 1.92, "PBEsol": 1.71}, "initial-state_part_in_r²SCAN_eV": 1.76, "final-state_part_in_r²SCAN_eV": 0.07}], "in_r²SCAN": {"bader_charge_without_and_with_the_hole_e": [3.06, 2.95], "correction_for_the_hole's_images_already_included_eV": 1.82}}, {"line": "N 1s", "atom": "N5", "which_is": "surface N bonded to 2 Si, and to C of the species", "atoms_like_it_with_itself": 1, "bond_lengths_ang": {"Si": [1.73, 1.76], "species C": [1.33]}, "height_over_the_clean_face's_outermost_heavy_atom_ang": -0.4, "binding_energy_eV": {"r²SCAN": 404.66, "HSE06": 404.71, "PBEsol": 404.73}, "shifts": [{"from": "the substrate's own line", "eV": {"r²SCAN": 2.03, "HSE06": 2.05, "PBEsol": 1.92}, "initial-state_part_in_r²SCAN_eV": 1.51, "final-state_part_in_r²SCAN_eV": 0.52}], "in_r²SCAN": {"bader_charge_without_and_with_the_hole_e": [-1.88, -1.5], "correction_for_the_hole's_images_already_included_eV": 1.85}}], "agreement_of_the_functionals": {"shifts_whose_sign_they_agree_on": 5, "shifts_whose_sign_they_disagree_on": 0, "their_mean_span": "0.12 eV, or 7% of the shifts' mean size"}, "clean_face's_top_atoms'_binding_energies_in_r²SCAN_eV": ["N bonded to 3 Si, 0.0 Å deep: 404.16", "Si bonded to 3 N, 0.5 Å deep: 107.24", "N bonded to 2 Si, 0.2 Å deep: 401.74", "Si bonded to 4 N, 1.6 Å deep: 106.64", "N bonded to 3 Si, 1.7 Å deep: 402.12", "N bonded to 3 Si, 1.7 Å deep: 402.98"], "structure": {"about": "In Å, with z along the outward normal. The atoms with lines are numbered, and the rest of the species and the slab's nearest atoms follow.", "cell_ang": [[13.158, 0.0, 0.0], [-6.579, 11.395, 0.0], [0.0, 0.0, 19.0]], "atoms": ["O1 0.00 0.00 0.00", "C2 -1.21 0.22 -0.52", "Si3 -3.29 -1.23 -1.36", "Si4 0.67 0.90 -1.37", "N5 -1.08 1.10 -1.51", "O -2.28 -0.37 -0.16", "N -2.73 -2.75 -1.36", "N 1.15 0.06 -2.76", "Si -2.10 1.14 -2.90", "N 1.36 2.46 -1.07", "N -3.02 -0.30 -2.81", "N -5.07 -1.28 -1.07", "N -1.03 1.07 -4.27", "N -3.05 2.52 -2.81", "Si 3.04 2.45 -1.56", "Si -2.33 -3.56 -2.73", "Si 0.69 0.87 -4.26", "Si -3.46 -1.15 -4.26", "N -0.59 3.76 -2.81", "Si -5.95 0.14 -1.55", "Si -5.94 -2.70 -1.57", "Si 0.57 3.93 -1.58", "Si 1.88 -1.55 -2.72", "N 1.41 -2.36 -1.34", "N 3.74 1.03 -1.32", "N -2.74 -2.72 -4.26", "N 1.39 2.46 -4.22", "N -5.21 1.54 -1.31", "N -5.20 -1.32 -4.23", "Si -2.31 4.08 -2.73"]}, "run_times": ["the ground state of a slab in VASP, in PBEsol and then r²SCAN and then HSE06, with its answer to a field (126 atoms): 1,254 s on 16 vCPUs (Intel Xeon).", "a core hole of a slab in VASP, in PBEsol and then r²SCAN and then HSE06, 5 runs (126 atoms): 586 to 1,004 s each on 16 vCPUs (AMD EPYC, Intel Xeon)."]}